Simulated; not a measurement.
{"series": "on α-cristobalite SiO₂(101) with 4.9 single silanols per nm²: first Co(iPr-amd)₂ binds at O–H and loses iPr-amd as HiPr-amd; and in this step H₂O replaces the grafted group's iPr-amd with OH, releasing HiPr-amd, with or without a helper, whose own adsorption counts in energies from the gas", "what_changes": "the helping molecule", "about": "These values are gathered from the members' own records, and the series may have further members that aren't given here. A pair of members is compared in the methods that have both. The methods disagree on it if two put it in opposite orders, each by more than any stated margin, and it's otherwise too close to tell if one is within that margin. Signs are counted likewise. A percentage is null where the mean size is within the margin. Agreement between methods doesn't show that they're right.", "quantities": [{"quantity": "the barrier from the lowest earlier minimum on the surface to the saddle, in eV", "methods_and_checks": ["Plane-wave PAW DFT on slabs in the DFT code, with no zero-point terms. A learned potential proposed the structures, r²SCAN+rVV10 converged them, and any other method is a single point on those. This sort of step missed our check against measurements. Against 4 measured apparent activation energies, of silanes with silica's OH and of water with Al–CH₃, with zero-point terms added, r²SCAN+rVV10 was off by 0.27 eV on average (31% of their mean size), and too low in 2. On the same structures the error was 0.26 eV (30%) in HSE06-D3(BJ), 0.28 eV (33%) in rev-vdW-DF2, 0.48 eV (56%) in RPBE. Of 5 differences over 0.3 eV between those cases, r²SCAN+rVV10 had the right sign in 3, and was off by 0.45 eV (55%) on average. One reference was measured in supercritical CO₂, and one is our slope through two measured rates. No barrier of a metal precursor, or on a nitride, was checked. As a rough test of energies, one molecule's ligand exchanges in r²SCAN+rVV10 released this share of a whole cycle's measured heat, which includes the film's condensation: 72% for Al₂O₃. RPBE has no dispersion term, so can put a state that dispersion binds, as it does a large adsorbed molecule, far too high. The methods' agreement is therefore also counted without it."], "members": [{"member": "none", "note": "Its own record lists a doubt. Its path was built on a form of the surface that lies above the prepared one, by 0.41 eV in r²SCAN+rVV10.", "r²SCAN+rVV10": 0.26, "HSE06-D3(BJ)": 0.31, "rev-vdW-DF2": 0.32, "RPBE": 0.17, "ωB97M-V": 0.3}, {"member": "one H₂O from the gas, which passes the proton on", "note": "Its own record lists a doubt. Its path was built on a form of the surface that lies above the prepared one, by 0.40 eV in r²SCAN+rVV10.", "r²SCAN+rVV10": 0.26, "HSE06-D3(BJ)": 0.32, "rev-vdW-DF2": 0.2, "RPBE": 0.29, "ωB97M-V": 0.43}], "agreement": {"margin": 0.03, "all methods but RPBE": {"on_each_member's_sign": {"agree": 2, "disagree": 0}, "on_each_pair's_order": {"agree": 0, "disagree": 1}}, "all methods": {"on_each_member's_sign": {"agree": 2, "disagree": 0}, "on_each_pair's_order": {"agree": 0, "disagree": 1}}, "HSE06-D3(BJ) against r²SCAN+rVV10": {"on_each_member's_sign": {"agree": 2, "disagree": 0}, "on_each_pair's_order": {"agree": 0, "disagree": 0, "too_close_to_tell": 1}, "mean_difference": 0.055, "mean_absolute_difference_as_percent_of_the_mean_size": 21.2, "mean_absolute_difference_in_changes_between_members_as_percent_of_their_mean_size": null}, "rev-vdW-DF2 against r²SCAN+rVV10": {"on_each_member's_sign": {"agree": 2, "disagree": 0}, "on_each_pair's_order": {"agree": 0, "disagree": 0, "too_close_to_tell": 1}, "mean_difference": 0.0, "mean_absolute_difference_as_percent_of_the_mean_size": 23.1, "mean_absolute_difference_in_changes_between_members_as_percent_of_their_mean_size": null}, "ωB97M-V against r²SCAN+rVV10": {"on_each_member's_sign": {"agree": 2, "disagree": 0}, "on_each_pair's_order": {"agree": 0, "disagree": 0, "too_close_to_tell": 1}, "mean_difference": 0.105, "mean_absolute_difference_as_percent_of_the_mean_size": 40.4, "mean_absolute_difference_in_changes_between_members_as_percent_of_their_mean_size": null}, "RPBE against r²SCAN+rVV10": {"on_each_member's_sign": {"agree": 2, "disagree": 0}, "on_each_pair's_order": {"agree": 0, "disagree": 0, "too_close_to_tell": 1}, "mean_difference": -0.03, "mean_absolute_difference_as_percent_of_the_mean_size": 23.1, "mean_absolute_difference_in_changes_between_members_as_percent_of_their_mean_size": null}}}, {"quantity": "the largest rise on the whole way from the reactants to the products, any desorption included, in eV", "methods_and_checks": ["Plane-wave PAW DFT on slabs in the DFT code, with no zero-point terms. A learned potential proposed the structures, r²SCAN+rVV10 converged them, and any other method is a single point on those. This sort of step missed our check against measurements. Against 4 measured apparent activation energies, of silanes with silica's OH and of water with Al–CH₃, with zero-point terms added, r²SCAN+rVV10 was off by 0.27 eV on average (31% of their mean size), and too low in 2. On the same structures the error was 0.26 eV (30%) in HSE06-D3(BJ), 0.28 eV (33%) in rev-vdW-DF2, 0.48 eV (56%) in RPBE. Of 5 differences over 0.3 eV between those cases, r²SCAN+rVV10 had the right sign in 3, and was off by 0.45 eV (55%) on average. One reference was measured in supercritical CO₂, and one is our slope through two measured rates. No barrier of a metal precursor, or on a nitride, was checked. As a rough test of energies, one molecule's ligand exchanges in r²SCAN+rVV10 released this share of a whole cycle's measured heat, which includes the film's condensation: 72% for Al₂O₃. RPBE has no dispersion term, so can put a state that dispersion binds, as it does a large adsorbed molecule, far too high. The methods' agreement is therefore also counted without it."], "members": [{"member": "none", "note": "Its own record lists a doubt. Its path was built on a form of the surface that lies above the prepared one, by 0.41 eV in r²SCAN+rVV10.", "r²SCAN+rVV10": 1.89, "HSE06-D3(BJ)": 1.85, "rev-vdW-DF2": 1.56, "RPBE": 0.37, "ωB97M-V": 1.96}, {"member": "one H₂O from the gas, which passes the proton on", "note": "Its own record lists a doubt. Its path was built on a form of the surface that lies above the prepared one, by 0.40 eV in r²SCAN+rVV10.", "r²SCAN+rVV10": 2.4, "HSE06-D3(BJ)": 2.35, "rev-vdW-DF2": 2.0, "RPBE": 0.54, "ωB97M-V": 2.44}], "agreement": {"margin": 0.03, "all methods but RPBE": {"on_each_member's_sign": {"agree": 2, "disagree": 0}, "on_each_pair's_order": {"agree": 1, "disagree": 0}}, "all methods": {"on_each_member's_sign": {"agree": 2, "disagree": 0}, "on_each_pair's_order": {"agree": 1, "disagree": 0}}, "HSE06-D3(BJ) against r²SCAN+rVV10": {"on_each_member's_sign": {"agree": 2, "disagree": 0}, "on_each_pair's_order": {"agree": 1, "disagree": 0}, "mean_difference": -0.045, "mean_absolute_difference_as_percent_of_the_mean_size": 2.1, "mean_absolute_difference_in_changes_between_members_as_percent_of_their_mean_size": 2.0}, "rev-vdW-DF2 against r²SCAN+rVV10": {"on_each_member's_sign": {"agree": 2, "disagree": 0}, "on_each_pair's_order": {"agree": 1, "disagree": 0}, "mean_difference": -0.365, "mean_absolute_difference_as_percent_of_the_mean_size": 17.0, "mean_absolute_difference_in_changes_between_members_as_percent_of_their_mean_size": 13.7}, "ωB97M-V against r²SCAN+rVV10": {"on_each_member's_sign": {"agree": 2, "disagree": 0}, "on_each_pair's_order": {"agree": 1, "disagree": 0}, "mean_difference": 0.055, "mean_absolute_difference_as_percent_of_the_mean_size": 2.6, "mean_absolute_difference_in_changes_between_members_as_percent_of_their_mean_size": 5.9}, "RPBE against r²SCAN+rVV10": {"on_each_member's_sign": {"agree": 2, "disagree": 0}, "on_each_pair's_order": {"agree": 1, "disagree": 0}, "mean_difference": -1.69, "mean_absolute_difference_as_percent_of_the_mean_size": 78.8, "mean_absolute_difference_in_changes_between_members_as_percent_of_their_mean_size": 66.7}}}, {"quantity": "the saddle's energy from the gas, in eV", "methods_and_checks": ["Plane-wave PAW DFT on slabs in the DFT code, with no zero-point terms. A learned potential proposed the structures, r²SCAN+rVV10 converged them, and any other method is a single point on those. This sort of step missed our check against measurements. Against 4 measured apparent activation energies, of silanes with silica's OH and of water with Al–CH₃, with zero-point terms added, r²SCAN+rVV10 was off by 0.27 eV on average (31% of their mean size), and too low in 2. On the same structures the error was 0.26 eV (30%) in HSE06-D3(BJ), 0.28 eV (33%) in rev-vdW-DF2, 0.48 eV (56%) in RPBE. Of 5 differences over 0.3 eV between those cases, r²SCAN+rVV10 had the right sign in 3, and was off by 0.45 eV (55%) on average. One reference was measured in supercritical CO₂, and one is our slope through two measured rates. No barrier of a metal precursor, or on a nitride, was checked. As a rough test of energies, one molecule's ligand exchanges in r²SCAN+rVV10 released this share of a whole cycle's measured heat, which includes the film's condensation: 72% for Al₂O₃. RPBE has no dispersion term, so can put a state that dispersion binds, as it does a large adsorbed molecule, far too high. The methods' agreement is therefore also counted without it."], "members": [{"member": "none", "note": "Its own record lists a doubt. Its path was built on a form of the surface that lies above the prepared one, by 0.41 eV in r²SCAN+rVV10.", "r²SCAN+rVV10": -0.58, "HSE06-D3(BJ)": -0.48, "rev-vdW-DF2": -0.43, "RPBE": -0.11, "ωB97M-V": -0.45}, {"member": "one H₂O from the gas, which passes the proton on", "note": "Its own record lists a doubt. Its path was built on a form of the surface that lies above the prepared one, by 0.40 eV in r²SCAN+rVV10.", "r²SCAN+rVV10": -1.14, "HSE06-D3(BJ)": -0.95, "rev-vdW-DF2": -0.98, "RPBE": -0.23, "ωB97M-V": -0.89}], "agreement": {"margin": 0.03, "all methods but RPBE": {"on_each_member's_sign": {"agree": 2, "disagree": 0}, "on_each_pair's_order": {"agree": 1, "disagree": 0}}, "all methods": {"on_each_member's_sign": {"agree": 2, "disagree": 0}, "on_each_pair's_order": {"agree": 1, "disagree": 0}}, "HSE06-D3(BJ) against r²SCAN+rVV10": {"on_each_member's_sign": {"agree": 2, "disagree": 0}, "on_each_pair's_order": {"agree": 1, "disagree": 0}, "mean_difference": 0.145, "mean_absolute_difference_as_percent_of_the_mean_size": 16.9, "mean_absolute_difference_in_changes_between_members_as_percent_of_their_mean_size": 16.1}, "rev-vdW-DF2 against r²SCAN+rVV10": {"on_each_member's_sign": {"agree": 2, "disagree": 0}, "on_each_pair's_order": {"agree": 1, "disagree": 0}, "mean_difference": 0.155, "mean_absolute_difference_as_percent_of_the_mean_size": 18.0, "mean_absolute_difference_in_changes_between_members_as_percent_of_their_mean_size": 1.8}, "ωB97M-V against r²SCAN+rVV10": {"on_each_member's_sign": {"agree": 2, "disagree": 0}, "on_each_pair's_order": {"agree": 1, "disagree": 0}, "mean_difference": 0.19, "mean_absolute_difference_as_percent_of_the_mean_size": 22.1, "mean_absolute_difference_in_changes_between_members_as_percent_of_their_mean_size": 21.4}, "RPBE against r²SCAN+rVV10": {"on_each_member's_sign": {"agree": 2, "disagree": 0}, "on_each_pair's_order": {"agree": 1, "disagree": 0}, "mean_difference": 0.69, "mean_absolute_difference_as_percent_of_the_mean_size": 80.2, "mean_absolute_difference_in_changes_between_members_as_percent_of_their_mean_size": 78.6}}}, {"quantity": "the adsorption energy, in eV", "methods_and_checks": ["Plane-wave PAW DFT on slabs in the DFT code, with no zero-point terms. A learned potential proposed the structures, r²SCAN+rVV10 converged them, and any other method is a single point on those. This sort of step missed our check against measurements. Against 4 measured apparent activation energies, of silanes with silica's OH and of water with Al–CH₃, with zero-point terms added, r²SCAN+rVV10 was off by 0.27 eV on average (31% of their mean size), and too low in 2. On the same structures the error was 0.26 eV (30%) in HSE06-D3(BJ), 0.28 eV (33%) in rev-vdW-DF2, 0.48 eV (56%) in RPBE. Of 5 differences over 0.3 eV between those cases, r²SCAN+rVV10 had the right sign in 3, and was off by 0.45 eV (55%) on average. One reference was measured in supercritical CO₂, and one is our slope through two measured rates. No barrier of a metal precursor, or on a nitride, was checked. As a rough test of energies, one molecule's ligand exchanges in r²SCAN+rVV10 released this share of a whole cycle's measured heat, which includes the film's condensation: 72% for Al₂O₃. RPBE has no dispersion term, so can put a state that dispersion binds, as it does a large adsorbed molecule, far too high. The methods' agreement is therefore also counted without it."], "members": [{"member": "none", "note": "Its own record lists a doubt. Its path was built on a form of the surface that lies above the prepared one, by 0.41 eV in r²SCAN+rVV10.", "r²SCAN+rVV10": -0.84, "HSE06-D3(BJ)": -0.79, "rev-vdW-DF2": -0.75, "RPBE": -0.28, "ωB97M-V": -0.75}, {"member": "one H₂O from the gas, which passes the proton on", "note": "Its own record lists a doubt. Its path was built on a form of the surface that lies above the prepared one, by 0.40 eV in r²SCAN+rVV10.", "r²SCAN+rVV10": -1.4, "HSE06-D3(BJ)": -1.27, "rev-vdW-DF2": -1.18, "RPBE": -0.52, "ωB97M-V": -1.32}], "agreement": {"margin": 0.03, "all methods but RPBE": {"on_each_member's_sign": {"agree": 2, "disagree": 0}, "on_each_pair's_order": {"agree": 1, "disagree": 0}}, "all methods": {"on_each_member's_sign": {"agree": 2, "disagree": 0}, "on_each_pair's_order": {"agree": 1, "disagree": 0}}, "HSE06-D3(BJ) against r²SCAN+rVV10": {"on_each_member's_sign": {"agree": 2, "disagree": 0}, "on_each_pair's_order": {"agree": 1, "disagree": 0}, "mean_difference": 0.09, "mean_absolute_difference_as_percent_of_the_mean_size": 8.0, "mean_absolute_difference_in_changes_between_members_as_percent_of_their_mean_size": 14.3}, "rev-vdW-DF2 against r²SCAN+rVV10": {"on_each_member's_sign": {"agree": 2, "disagree": 0}, "on_each_pair's_order": {"agree": 1, "disagree": 0}, "mean_difference": 0.155, "mean_absolute_difference_as_percent_of_the_mean_size": 13.8, "mean_absolute_difference_in_changes_between_members_as_percent_of_their_mean_size": 23.2}, "ωB97M-V against r²SCAN+rVV10": {"on_each_member's_sign": {"agree": 2, "disagree": 0}, "on_each_pair's_order": {"agree": 1, "disagree": 0}, "mean_difference": 0.085, "mean_absolute_difference_as_percent_of_the_mean_size": 7.6, "mean_absolute_difference_in_changes_between_members_as_percent_of_their_mean_size": 1.8}, "RPBE against r²SCAN+rVV10": {"on_each_member's_sign": {"agree": 2, "disagree": 0}, "on_each_pair's_order": {"agree": 1, "disagree": 0}, "mean_difference": 0.72, "mean_absolute_difference_as_percent_of_the_mean_size": 64.3, "mean_absolute_difference_in_changes_between_members_as_percent_of_their_mean_size": 57.1}}}, {"quantity": "the reaction energy, in eV", "methods_and_checks": ["Plane-wave PAW DFT on slabs in the DFT code, with no zero-point terms. A learned potential proposed the structures, r²SCAN+rVV10 converged them, and any other method is a single point on those. This sort of step missed our check against measurements. Against 4 measured apparent activation energies, of silanes with silica's OH and of water with Al–CH₃, with zero-point terms added, r²SCAN+rVV10 was off by 0.27 eV on average (31% of their mean size), and too low in 2. On the same structures the error was 0.26 eV (30%) in HSE06-D3(BJ), 0.28 eV (33%) in rev-vdW-DF2, 0.48 eV (56%) in RPBE. Of 5 differences over 0.3 eV between those cases, r²SCAN+rVV10 had the right sign in 3, and was off by 0.45 eV (55%) on average. One reference was measured in supercritical CO₂, and one is our slope through two measured rates. No barrier of a metal precursor, or on a nitride, was checked. As a rough test of energies, one molecule's ligand exchanges in r²SCAN+rVV10 released this share of a whole cycle's measured heat, which includes the film's condensation: 72% for Al₂O₃. RPBE has no dispersion term, so can put a state that dispersion binds, as it does a large adsorbed molecule, far too high. The methods' agreement is therefore also counted without it."], "members": [{"member": "none", "note": "Its own record lists a doubt. Its path was built on a form of the surface that lies above the prepared one, by 0.41 eV in r²SCAN+rVV10.", "r²SCAN+rVV10": 0.54, "HSE06-D3(BJ)": 0.63, "rev-vdW-DF2": 0.45, "RPBE": -0.32, "ωB97M-V": 0.63}, {"member": "one H₂O from the gas, which passes the proton on", "note": "Its own record lists a doubt. Its path was built on a form of the surface that lies above the prepared one, by 0.40 eV in r²SCAN+rVV10.", "r²SCAN+rVV10": 0.54, "HSE06-D3(BJ)": 0.63, "rev-vdW-DF2": 0.45, "RPBE": -0.33, "ωB97M-V": 0.63}], "agreement": {"margin": 0.03, "all methods but RPBE": {"on_each_member's_sign": {"agree": 2, "disagree": 0}, "on_each_pair's_order": {"agree": 0, "disagree": 0, "too_close_to_tell": 1}}, "all methods": {"on_each_member's_sign": {"agree": 0, "disagree": 2}, "on_each_pair's_order": {"agree": 0, "disagree": 0, "too_close_to_tell": 1}}, "HSE06-D3(BJ) against r²SCAN+rVV10": {"on_each_member's_sign": {"agree": 2, "disagree": 0}, "on_each_pair's_order": {"agree": 0, "disagree": 0, "too_close_to_tell": 1}, "mean_difference": 0.09, "mean_absolute_difference_as_percent_of_the_mean_size": 16.7, "mean_absolute_difference_in_changes_between_members_as_percent_of_their_mean_size": null}, "rev-vdW-DF2 against r²SCAN+rVV10": {"on_each_member's_sign": {"agree": 2, "disagree": 0}, "on_each_pair's_order": {"agree": 0, "disagree": 0, "too_close_to_tell": 1}, "mean_difference": -0.09, "mean_absolute_difference_as_percent_of_the_mean_size": 16.7, "mean_absolute_difference_in_changes_between_members_as_percent_of_their_mean_size": null}, "ωB97M-V against r²SCAN+rVV10": {"on_each_member's_sign": {"agree": 2, "disagree": 0}, "on_each_pair's_order": {"agree": 0, "disagree": 0, "too_close_to_tell": 1}, "mean_difference": 0.09, "mean_absolute_difference_as_percent_of_the_mean_size": 16.7, "mean_absolute_difference_in_changes_between_members_as_percent_of_their_mean_size": null}, "RPBE against r²SCAN+rVV10": {"on_each_member's_sign": {"agree": 0, "disagree": 2}, "on_each_pair's_order": {"agree": 0, "disagree": 0, "too_close_to_tell": 1}, "mean_difference": -0.865, "mean_absolute_difference_as_percent_of_the_mean_size": 160.2, "mean_absolute_difference_in_changes_between_members_as_percent_of_their_mean_size": null}}}]}